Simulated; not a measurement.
{"formula": "Zr5Ti7O24", "space_group": "Pc", "property": "elastic stiffness", "method": {"name": "r²SCAN, from the stresses under strains of about 1% with the atoms relaxed, at 0 K", "program": "dft", "known_error": "In our tests of r²SCAN on semiconductors and insulators without moments, the bulk modulus was typically 6% from the measured one (167 crystals), and the shear modulus 4%, mostly too high (57)."}, "notes": ["The constants are the independent ones, in Voigt's notation, with x along a and y in the plane of a and b.", "The first three moduli are a polycrystal's, as Hill's means of Reuss's and Voigt's bounds, and they give the sound speeds and the Debye temperature. The hydrostatic bulk modulus is a single crystal's, in the limit of zero pressure. The minimum conductivity is Cahill's estimate of what vibrations alone would carry in the same solid fully disordered, at high temperature, and isn't the crystal's.", "An elastically stable crystal can still have unstable vibrations.", "The remaining notes are on the crystal's structure and ground state.", "In a wide-gap oxide of Ti, V, Nb, Ta, Mo or W, the gap in r²SCAN is typically 0 to 15% below the measured edge of absorption, by our tests."], "structure": {"cell": {"a": 5.352, "b": 14.392, "c": 11.375, "beta": 118.16}, "sites": [["Zr", "2a", 0, 0.0793, 0], ["Zr", "2a", -0.0001, 0.2516, 0.466], ["Zr", "2a", 0.2874, 0.2568, 0.2207], ["Zr", "2a", 0.4994, 0.2549, 0.9707], ["Zr", "2a", 0.7786, 0.251, 0.7159], ["Ti", "2a", 0.2982, 0.4179, 0.6835], ["Ti", "2a", 0.3534, 0.0835, 0.7489], ["Ti", "2a", 0.4155, 0.4204, 0.4347], ["Ti", "2a", 0.4724, 0.0847, 0.4928], ["Ti", "2a", 0.8022, 0.4223, 0.1843], ["Ti", "2a", 0.8403, 0.0845, 0.2418], ["Ti", "2a", 0.9175, 0.419, 0.9337], ["O", "2a", 0.0141, 0.3302, 0.6259], ["O", "2a", 0.0565, 0.34, 0.328], ["O", "2a", 0.072, 0.0065, 0.1698], ["O", "2a", 0.0834, 0.3317, 0.8738], ["O", "2a", 0.0777, 0.0225, 0.4038], ["O", "2a", 0.1894, 0.4887, 0.5177], ["O", "2a", 0.1939, 0.1678, 0.8156], ["O", "2a", 0.198, 0.4902, 0.2686], ["O", "2a", 0.2263, 0.1692, 0.3536], ["O", "2a", 0.2847, 0.1814, 0.065], ["O", "2a", 0.3235, 0.1621, 0.6029], ["O", "2a", 0.4477, 0.3372, 0.5779], ["O", "2a", 0.5115, 0.3382, 0.1253], ["O", "2a", 0.5539, 0.3383, 0.8287], ["O", "2a", 0.5504, 0.0024, 0.6509], ["O", "2a", 0.5774, 0.0079, 0.909], ["O", "2a", 0.5922, 0.3347, 0.3775], ["O", "2a", 0.6928, 0.4904, 0.0182], ["O", "2a", 0.6956, 0.4869, 0.7674], ["O", "2a", 0.6945, 0.1738, 0.3105], ["O", "2a", 0.7139, 0.1636, 0.8478], ["O", "2a", 0.7669, 0.1699, 0.5606], ["O", "2a", 0.8276, 0.1657, 0.1039], ["O", "2a", 0.9457, 0.339, 0.0776]], "relaxed_in": "r²SCAN", "starting_structure": "a calculated one from the Materials Project"}, "values": {"bulk_modulus_GPa": 177, "shear_modulus_GPa": 70.1, "young_modulus_GPa": 186, "poisson_ratio": 0.32, "elastically_stable": true, "elastic_constants_GPa": {"C11": 187, "C12": 123, "C13": 91.6, "C22": 393, "C23": 174, "C33": 382, "C44": 93.7, "C55": 34.4, "C66": 65.4, "C15": -3.9, "C25": -1.0, "C35": 4.7, "C46": 0.1}, "density_g_per_cm3": 5.05, "hydrostatic_bulk_modulus_GPa": 161, "bulk_modulus_bounds_GPa": [161, 193], "shear_modulus_bounds_GPa": [63.2, 77.0], "universal_anisotropy_index": 1.3, "bulk_over_shear_modulus": 2.52, "young_moduli_along_x_y_z_GPa": [144, 274, 294], "linear_compressibilities_along_x_y_z_per_TPa": [4.3, 0.63, 1.29], "longitudinal_sound_speed_km_per_s": 7.32, "transverse_sound_speed_km_per_s": 3.72, "mean_sound_speed_km_per_s": 4.17, "debye_temperature_K": 563, "minimum_lattice_thermal_conductivity_W_per_m_K": 1.7}, "ground_state": {"method": "r²SCAN", "program": "dft", "energy_above_hull_meV_per_atom": 13, "magnetic_order": "none"}, "run_times": {"this_property": ["r²SCAN relaxation in a fixed cell for the elastic constants, 6 runs (72 atoms, 24 k-points): from 5 s (4 steps) to 8 s (7 steps) on one H100 GPU, summing to 43 s.", "r²SCAN relaxation in a fixed cell for the elastic constants, 3 runs (72 atoms, 24 k-points, 7 steps): 3.0 to 4.9 min each on 16 vCPUs, summing to 11 min.", "Together these used 2.9 vCPU-hours and 43 s of an H100."]}}